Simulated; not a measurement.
{"formula": "Li2CuPtO4", "space_group": "P2/m", "property": "effective masses", "method": {"name": "r²SCAN without spin–orbit coupling or phonons, as the bare bands' conductivity masses, averaged over each edge's carriers at 300 K", "program": "The DFT code and BoltzTraP2 26.3.1"}, "notes": ["A carrier's mass is the harmonic mean over directions.", "The distance to the next band is the least at one k-point, among the states within 0.1 eV of the edge.", "The masses are averaged over magnetic domains.", "The moments are held in their order, which a real crystal may have lost at 300 K. Another order, even of nearly the same energy, can halve or double a heavy mass.", "The magnetic cell is 4 times as large as the crystal's primitive cell. That folds the bands, so the next band can be the same one, brought from another wavevector.", "The remaining notes are on the crystal's structure and ground state.", "r²SCAN binds monovalent Cu in oxides too weakly against divalent Cu and the metal, by about 0.1 eV for each Cu atom in our test against measurement. So it makes Cu₂O unstable against CuO and Cu, though the real one is stable.", "r²SCAN can choose the wrong magnetic order, or give one to a crystal that really has none."], "caution": "Some of these results are doubtful; see the notes after them.", "structure": {"cell": {"a": 5.302, "b": 2.927, "c": 5.665, "beta": 118.57}, "sites": [["Li", "1a", 0, 0, 0], ["Li", "1h", 0.5, 0.5, 0.5], ["Cu", "1c", 0, 0, 0.5], ["Pt", "1e", 0.5, 0.5, 0], ["O", "2m", 0.447, 0, 0.2197], ["O", "2n", 0.0675, 0.5, 0.7568]], "relaxed_in": "r²SCAN", "starting_structure": "a calculated one from the Alexandria database"}, "values": {"electron_mass_mₑ": 7.8, "electron_masses_by_direction_mₑ": {"along b": 4.9, "at 9° from c": 7.2, "at 9° from the normal to the bc plane": 25}, "electron_density_of_states_mass_mₑ": 11, "effective_density_of_conduction_states_at_300_K_per_cm3": 8.6e+20, "distance_to_the_next_conduction_band_of_its_spin_eV": 0.04, "hole_mass_mₑ": 3.1, "hole_masses_by_direction_mₑ": {"at 3° from [101]": 1.9, "along b": 2.6, "at 7° from [10−1]": 18}, "hole_density_of_states_mass_mₑ": 4.9, "effective_density_of_valence_states_at_300_K_per_cm3": 2.7e+20, "distance_to_the_next_valence_band_of_its_spin_eV": 0.09}, "ground_state": {"method": "r²SCAN", "program": "dft", "energy_above_hull_meV_per_atom": 41, "magnetic_order": "antiferromagnetic"}, "notes_on_the_results": {"notes": ["The gap of these bands, 1.31 eV, is well under HSE06's, 3.10, but HSE06 can overstate the gaps of such compounds, so either may be the nearer.", "The remaining notes are on the crystal's structure and ground state.", "In rougher runs, whose k-points may differ, another magnetic order lies only 2.3 meV per Cu above the one that is given, and has a gap in r²SCAN that is about 0.4 eV narrower.", "A non-collinear magnetic order, of which none was calculated, is likely to be lower.", "In its magnetic order, a distortion shifts atoms by up to 0.07 Å, which is averaged out in the structure that is given.", "Without a U, the gap in r²SCAN of a compound with moments on an open d shell can be several times too narrow."], "on_the_method": {"known_error": "We have no test on magnets or on bands as narrow as its electrons' and holes', whose masses depend strongly on the functional, and whose real carriers often hop as small polarons."}}, "run_times": {"this_property": ["r²SCAN single point with band energies, 6 runs (32 atoms, 144 k-points, spin-polarised): from 41 s (bands at 2 k-points) to 2.4 min (bands at 299 k-points) on 16 vCPUs (Intel Xeon), summing to 11 min.", "BoltzTraP2, band interpolation and Boltzmann transport (32 atoms, 12 bands, 500 irreducible k-points): 9 s on 4 vCPUs (AMD EPYC).", "Together these used 3.0 vCPU-hours."]}}